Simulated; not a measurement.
{"formula": "ZnSiAsP", "space_group": "Cc", "property": "elastic stiffness", "method": {"name": "r²SCAN, from the stresses under strains of about 1% with the atoms relaxed, at 0 K", "program": "dft", "known_error": "In our tests of r²SCAN on semiconductors and insulators without moments, the bulk modulus was typically 6% from the measured one (167 crystals), and the shear modulus 4%, mostly too high (57)."}, "notes": ["The constants are the independent ones, in Voigt's notation, with x along a and y in the plane of a and b.", "The first three moduli are a polycrystal's, as Hill's means of Reuss's and Voigt's bounds, and they give the sound speeds and the Debye temperature. The hydrostatic bulk modulus is a single crystal's, in the limit of zero pressure. The minimum conductivity is Cahill's estimate of what vibrations alone would carry in the same solid fully disordered, at high temperature, and isn't the crystal's.", "An elastically stable crystal can still have unstable vibrations.", "The remaining notes are on the crystal's structure and ground state.", "The gap in r²SCAN is typically 20 to 30% too narrow, by our tests."], "structure": {"cell": {"a": 7.771, "b": 7.766, "c": 6.576, "beta": 125.75}, "sites": [["Zn", "4a", 0, 0.1338, 0], ["Si", "4a", 0.0137, 0.3803, 0.4998], ["As", "4a", 0.1403, 0.1307, 0.7499], ["P", "4a", 0.1256, 0.3842, 0.2502]], "relaxed_in": "r²SCAN", "starting_structure": "a calculated one from the Open Quantum Materials Database"}, "values": {"bulk_modulus_GPa": 85.0, "shear_modulus_GPa": 54.1, "young_modulus_GPa": 134, "poisson_ratio": 0.24, "elastically_stable": true, "elastic_constants_GPa": {"C11": 164, "C12": 28.9, "C13": 61.9, "C22": 163, "C23": 61.9, "C33": 133, "C44": 70.4, "C55": 70.5, "C66": 39.6, "C15": -0.8, "C25": 1.2, "C35": -1.1, "C46": -0.5}, "density_g_per_cm3": 4.11, "hydrostatic_bulk_modulus_GPa": 85.0, "bulk_modulus_bounds_GPa": [85.0, 85.0], "shear_modulus_bounds_GPa": [51.6, 56.6], "universal_anisotropy_index": 0.49, "bulk_over_shear_modulus": 1.57, "young_moduli_along_x_y_z_GPa": [135, 135, 93.0], "linear_compressibilities_along_x_y_z_per_TPa": [3.96, 3.97, 3.83], "longitudinal_sound_speed_km_per_s": 6.18, "transverse_sound_speed_km_per_s": 3.63, "mean_sound_speed_km_per_s": 4.02, "debye_temperature_K": 440, "minimum_lattice_thermal_conductivity_W_per_m_K": 1.0}, "ground_state": {"method": "r²SCAN", "program": "dft", "energy_above_hull_meV_per_atom": 4, "magnetic_order": "none"}, "run_times": {"this_property": ["r²SCAN relaxation in a fixed cell for the elastic constants, 8 runs (8 atoms, 120 k-points): from 8 s (3 steps) to 18 s (4 steps) on 16 vCPUs (AMD EPYC), summing to 1.8 min."]}}